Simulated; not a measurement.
{"formula": "TiPdSn", "space_group": "F-43m", "property": "phonon spectrum", "method": {"name": "harmonic phonons by finite displacements in r²SCAN", "program": "The DFT code for the forces and phonopy 4.13 for the interpolation, with our own scripts for the force constants and sums", "known_error": "In our tests of r²SCAN on insulators without moments, the highest optical frequency at Γ, without any longitudinal shift, was typically 1.3% from the measured one (91 crystals) and the entropy at 298 K 1.2% (62), with nine in ten within about 6 and 4%, but one soft polar mode was 30% too low."}, "notes": ["The force constants are from frozen waves at 8 distinct wavevectors, on a superlattice that is at least 17 Å across.", "The LO–TO splitting is from Born charges and ε∞ found by perturbation theory with r²SCAN.", "The optical frequencies at Γ are without the shift of the longitudinal modes.", "The sums over the modes are given whether or not the crystal survives to each temperature, and leave out anharmonicity and thermal expansion.", "An instability between the calculated wavevectors could be missed, as could a weak one to a uniform strain.", "The Debye temperature is that of a Debye spectrum with the same mean frequency, and can lie far from the usual one, which rests on the sound waves.", "The dispersion's lines are in the reciprocal axes of the conventional cell, and run from Γ up to the wave that doubles the primitive cell. A point with * is interpolated, which is least sure for the lowest branches, and can make a real mode imaginary. At ζ = 0 the longitudinal modes have their shift for that direction.", "The values leave out spin–orbit coupling.", "The remaining notes are on the crystal's structure and ground state.", "In an intermetallic compound, boride, carbide or silicide of a transition metal, the gap in r²SCAN can be too wide as well as too narrow."], "structure": {"cell": {"a": 6.17}, "sites": [["Ti", "4a", 0, 0, 0], ["Pd", "4c", 0.25, 0.25, 0.25], ["Sn", "4b", 0.5, 0.5, 0.5]], "relaxed_in": "r²SCAN", "starting_structure": "a calculated one from the Materials Project"}, "values": {"has_imaginary_modes": false, "highest_frequency_cm-1": 250, "optical_frequencies_at_gamma_cm-1": [191, 191, 191, 218, 218, 218], "highest_longitudinal_frequency_at_gamma_cm-1": 243, "frequencies_at_zone_boundary_cm-1": {"L": [86, 86, 136, 181, 181, 188, 218, 218, 250], "X": [95, 95, 126, 176, 176, 177, 239, 239, 241]}, "dispersion_cm-1": {"(ζ, 0, 0)": {"ζ = 0": [0, 0, 0, 191, 191, 191, 218, 218, 243], "ζ = 1/4*": [37, 37, 65, 184, 189, 189, 222, 222, 241], "ζ = 1/2": [68, 68, 119, 166, 185, 185, 229, 229, 238], "ζ = 3/4*": [88, 88, 134, 167, 179, 179, 236, 236, 239], "ζ = 1": [95, 95, 126, 176, 176, 177, 239, 239, 241]}, "(ζ, ζ, 0)": {"ζ = 0": [0, 0, 0, 191, 191, 191, 218, 218, 243], "ζ = 1/4*": [44, 51, 91, 182, 188, 192, 215, 224, 245], "ζ = 1/2": [82, 87, 133, 166, 178, 198, 217, 228, 247], "ζ = 3/4*": [96, 101, 128, 163, 175, 192, 230, 233, 247], "ζ = 1": [95, 95, 126, 176, 176, 177, 239, 239, 241]}, "(ζ, ζ, ζ)": {"ζ = 0": [0, 0, 0, 191, 191, 191, 218, 218, 243], "ζ = 1/8*": [29, 29, 60, 189, 190, 190, 218, 218, 245], "ζ = 1/4": [56, 56, 107, 185, 187, 187, 218, 218, 248], "ζ = 3/8*": [77, 77, 131, 183, 183, 185, 218, 218, 250], "ζ = 1/2": [86, 86, 136, 181, 181, 188, 218, 218, 250]}}, "density_of_states": {"bin_width_cm-1": 20, "percent_of_modes": [0, 1, 2, 4, 15, 2, 9, 0, 17, 15, 7, 17, 11]}, "mean_frequency_cm-1": 170, "mean_frequency_by_element_cm-1": {"Ti": 212, "Pd": 155, "Sn": 143}, "debye_temperature_of_the_mean_frequency_K": 326, "widest_gap_cm-1": 24, "branch_groups": [{"branches": 3, "range_cm-1": [0, 136], "kinetic_energy_percent": {"Sn": 57, "Pd": 36}}, {"branches": 3, "range_cm-1": [160, 203], "kinetic_energy_percent": {"Pd": 48, "Sn": 31, "Ti": 21}}, {"branches": 3, "range_cm-1": [214, 250], "kinetic_energy_percent": {"Ti": 72, "Pd": 16, "Sn": 12}}], "zero_point_energy_meV_per_atom": 31.6, "vibrational_free_energy_meV_per_atom": {"50 K": 31, "100 K": 28, "200 K": 10, "298 K": -19, "600 K": -150, "1000 K": -383}, "vibrational_entropy_J_per_K_mol_atoms": {"50 K": 2.8, "100 K": 10.3, "200 K": 23.5, "298 K": 32.5, "600 K": 49.4, "1000 K": 62.0}, "isochoric_heat_capacity_J_per_K_mol_atoms": {"50 K": 6.3, "100 K": 15.4, "200 K": 21.8, "298 K": 23.5, "600 K": 24.6, "1000 K": 24.8}, "isochoric_specific_heat_at_298_K_J_per_g_K": 0.258, "mean_on_site_force_constant_N_per_m": {"Ti": 132, "Pd": 169, "Sn": 163}, "rms_displacement_along_one_axis_at_298_K_Å": {"Ti": 0.073, "Pd": 0.073, "Sn": 0.074}, "rms_displacement_along_one_axis_at_0_K_Å": {"Ti": 0.043, "Pd": 0.035, "Sn": 0.034}}, "ground_state": {"method": "r²SCAN", "program": "dft", "energy_above_hull_meV_per_atom": 0, "magnetic_order": "none"}, "notes_on_the_results": {"notes": ["The zone's boundary is listed only where a wave doubles the cell. The softest mode there has 48% of its kinetic energy on Pd and 47% on Sn, and moves the atoms mostly across the wavevector."]}, "run_times": {"this_property": ["r²SCAN single point, 3 runs (3 atoms, 1,024 k-points): 8 to 25 s each on 4 vCPUs (AMD EPYC), summing to 58 s.", "r²SCAN single point, 21 runs: from 13 s (6 atoms, 512 k-points) to 32 s (12 atoms, 256 k-points) on 16 vCPUs (AMD EPYC), summing to 8.8 min.", "r²SCAN DFPT permittivity and Born charges with their ground state (3 atoms, 7×7×7 k-mesh, further k-points of its own for the field's response): 13 s on 4 vCPUs (AMD EPYC).", "phonopy, phonon spectrum and thermal properties from given force constants (3 atoms): 2 s on 4 vCPUs (AMD EPYC).", "phonopy, phonon density of states from given force constants (3 atoms): 3 s on 4 vCPUs (AMD EPYC).", "phonopy, phonon dispersion from given force constants (3 atoms): 1 s on 4 vCPUs (AMD EPYC).", "Together these used 2.4 vCPU-hours."]}}